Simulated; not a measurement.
{"material": "amorphous SiO₂/largely crystalline HfO₂ with an oxide layer of 75% W and 25% Y", "family": "dipole layers between amorphous silica and largely crystalline hafnia", "design": {"dopant": "Y", "codopant": "W", "share": 75}, "added_cations_1e14_per_cm2": {"W": 5.44, "Y": 1.81}, "method": "Learned potentials made this structure. NEP89 quenched the two films, and PET-MAD relaxed them, and then, with every mass set to 25 u, melted the middle of the stack at 5000 K, held it at 3200 K for 4.5 ps, cooled it to 1400 K in 9 ps and then to 100 K, and relaxed it. r²SCAN at 500 eV (PAW, Γ point, dipole correction) then relaxed it for up to 12 steps, towards 0.12 eV/Å. Atoms tagged 0 stayed where the potentials put them, and those tagged 2 moved as one body. The undoped stacks' and crystalline oxides' values were calculated beforehand in the DFT code, with the same PAW files. A threshold shift is the vacuum step of a blank, which is the same stack with a layer of HfO₂, less this stack's.", "check_against_measurements": "This method missed its check: for six elements, differences between mean shifts were 0.32 V off, where 0.25 was allowed and predicting no change gives 0.44. That supports a large change's direction, and not its size. The other quantities are unchecked. No measured shift was compared for W. Measured with Y alone, in other stacks: −0.14 V for 0.1 nm of its oxide, and −0.22 V for 0.7 nm (Zheng et al., IEEE Transactions on Electron Devices, 2022).", "limits": "There is no silicon channel, gate metal or fixed charge, and the layer was put at the interface by hand. The potentials have no explicit long-range electrostatics. PET-MAD's energies favour large dipoles more than r²SCAN's do, so it probably exaggerates differences between layers. The slab's free faces can set its gap. The melt's height is fixed by an assumed volume for each oxide, which the added thickness mostly repeats.", "note": "This is one small glass. Its step scatters from glass to glass by 0.6 to 1.2 V, depending on the layer, so only the mean of many is a prediction. A state's shares are as the DFT code divides it among the atoms, and another division would give other shares.", "zero_of_the_shifts": "The blank only adds HfO₂ to HfO₂, which should shift nothing, yet its vacuum step lies 0.26 ± 0.05 V from that of the stack with no layer, for an unknown cause. So the zero of these shifts is unsure by about that much, and those from the blank were mostly more negative than the measured ones. This layer's mean shift is negative from the blank and positive from the stack with no layer, so the calculation doesn't show which way it moves a threshold.", "threshold_shift_of_all_cells_V": {"mean": -0.235, "standard_error": 0.076, "cells": 127, "mean_from_the_stack_with_no_layer": 0.027}, "r2SCAN": {"vacuum_step_hafnia_less_silica_eV": 0.529, "slab_gap_eV": 2.714, "highest_filled_state_shares": {"Si": 0.0, "O": 0.95, "Hf": 0.05, "W": 0.0, "Y": 0.0}, "lowest_empty_state_shares": {"Si": 0.01, "O": 0.41, "Hf": 0.01, "W": 0.56, "Y": 0.01}, "threshold_shift_V": -1.49, "largest_force_left_eV_per_angstrom": 0.118, "dopants": {"W": {"effective_coordination_number": 4.39, "oxygen_bond_angstrom": 1.823, "share_of_its_oxygens_on_Si": 0.07, "share_of_its_oxygens_on_Hf": 0.56}, "Y": {"effective_coordination_number": 6.03, "oxygen_bond_angstrom": 2.296, "share_of_its_oxygens_on_Si": 0.0, "share_of_its_oxygens_on_Hf": 0.54}}, "Si_O_Si_bridges": 47, "oxygens_on_one_Si": 2, "O_O_bonds": 0}, "structure_from_the_learned_potentials": {"cell_angstrom": [10.5, 10.5, 30.0], "elements": "Si O Si O O Si Si O Si O O O O Si O Si O O O O Si O Si O O Si Si Si O O O O Si O O Si O O O Si O O O Si O Si O O O O O O O Si Si O O O O O O O Si Si Si O Si O O Si O O Hf Hf Hf Hf Hf O O O Hf Hf O Hf Hf O O O O O O Hf O O O O O O Hf Hf O Hf O O O O O O Hf O O O Hf O Hf O Hf Hf O O O O O Hf O Hf O O O O O Hf Hf O Hf Hf O O O O O O O O W O W O Y O O W W O O O O O O W O O O O O Y O O O O O O W", "tags": "11110010100100000000010111100001010100101010001010110011000111111111001122212222211122112112121211111212111212122212112122121212122112212111212211111111111111111111111111111", "positions_angstrom": [[7.018, 4.761, 8.818], [5.371, 2.201, 11.48], [1.298, 0.854, 11.412], [1.002, 9.969, 12.24], [0.617, 8.298, 5.522], [5.634, 7.336, 8.203], [5.333, 3.778, 11.061], [6.863, 6.361, 8.652], [1.253, 8.546, 11.515], [8.092, 10.269, 7.598], [0.619, 5.64, 5.658], [5.022, 7.879, 9.618], [3.835, 1.949, 5.032], [0.667, 4.243, 6.488], [4.625, 6.351, 7.377], [8.202, 0.136, 6.004], [4.425, 3.103, 7.273], [7.179, 9.641, 5.192], [0.771, 4.534, 8.086], [8.822, 2.155, 8.233], [4.677, 1.736, 8.112], [5.684, 4.097, 9.5], [8.435, 2.931, 6.866], [2.968, 9.228, 8.889], [6.442, 4.627, 11.92], [2.69, 5.281, 11.378], [4.14, 1.272, 10.96], [1.352, 7.004, 6.118], [7.817, 1.752, 5.881], [5.42, 7.312, 5.03], [9.778, 3.491, 6.166], [0.658, 8.646, 10.001], [3.579, 0.453, 5.675], [8.225, 2.812, 11.959], [2.006, 3.444, 6.055], [3.908, 8.91, 10.166], [9.753, 10.49, 5.524], [1.272, 7.04, 7.752], [2.881, 8.4, 11.337], [5.799, 8.831, 5.597], [4.622, 10.225, 10.806], [2.869, 7.014, 5.57], [2.761, 1.414, 11.831], [7.788, 0.97, 8.647], [6.238, 1.427, 8.436], [0.658, 9.84, 6.02], [8.176, 4.471, 9.919], [2.009, 0.063, 5.465], [10.393, 6.08, 9.977], [0.725, 9.852, 7.629], [8.213, 0.726, 10.205], [3.326, 6.273, 12.522], [3.978, 0.544, 7.253], [3.627, 3.347, 5.878], [10.494, 5.898, 11.587], [1.372, 0.598, 9.813], [5.976, 8.555, 7.19], [4.214, 4.76, 5.279], [7.401, 4.099, 7.389], [1.212, 4.849, 11.903], [0.488, 7.321, 12.241], [3.84, 1.846, 9.478], [8.008, 4.351, 11.527], [1.104, 5.9, 8.909], [8.883, 1.416, 11.518], [3.796, 4.141, 11.338], [1.424, 9.696, 9.021], [9.09, 5.364, 12.192], [4.566, 9.791, 5.114], [4.319, 6.324, 5.774], [10.469, 1.749, 11.585], [2.455, 5.862, 9.862], [6.731, 4.346, 23.438], [9.318, 2.592, 24.536], [4.068, 9.595, 24.529], [5.04, 6.123, 20.809], [9.32, 9.592, 24.534], [8.171, 0.846, 24.962], [5.322, 6.093, 22.953], [2.6, 6.094, 23.149], [1.484, 4.346, 23.44], [5.349, 2.648, 20.78], [3.932, 7.848, 20.975], [2.371, 4.481, 19.599], [9.317, 6.091, 24.536], [5.362, 4.348, 24.913], [6.023, 0.731, 13.855], [1.116, 4.33, 21.309], [0.111, 7.847, 24.902], [3.726, 6.065, 19.152], [6.73, 5.963, 16.001], [1.484, 7.846, 23.432], [1.181, 7.822, 21.281], [8.17, 4.346, 24.964], [1.292, 9.642, 19.421], [0.111, 4.341, 24.91], [7.328, 1.48, 17.744], [9.176, 7.836, 21.124], [2.426, 7.845, 19.456], [2.567, 0.745, 19.624], [9.172, 4.188, 20.646], [6.733, 7.84, 23.434], [3.943, 0.878, 21.096], [2.597, 2.597, 23.152], [9.226, 0.802, 21.259], [3.93, 4.195, 20.878], [6.467, 4.566, 21.275], [0.073, 2.588, 22.954], [10.433, 2.476, 20.798], [7.852, 6.091, 23.142], [6.454, 7.795, 21.26], [5.318, 2.603, 22.953], [6.734, 0.845, 23.434], [2.597, 9.596, 23.141], [7.877, 0.701, 19.759], [5.36, 0.847, 24.901], [7.756, 7.937, 19.637], [5.05, 9.615, 20.804], [8.171, 7.838, 24.962], [6.443, 0.782, 21.311], [7.846, 2.597, 23.148], [2.921, 7.849, 24.959], [6.379, 6.172, 19.186], [4.068, 2.597, 24.539], [5.084, 7.962, 16.753], [1.482, 0.845, 23.435], [7.739, 8.011, 17.432], [2.921, 0.844, 24.96], [5.8, 3.84, 18.776], [0.07, 9.596, 22.949], [5.362, 7.846, 24.905], [10.387, 9.549, 20.867], [9.303, 2.35, 17.104], [2.92, 4.348, 24.97], [4.069, 6.096, 24.538], [10.262, 6.074, 20.854], [5.32, 9.591, 22.946], [3.77, 9.578, 19.099], [2.914, 3.909, 17.654], [5.297, 3.162, 16.282], [0.076, 6.09, 22.955], [1.568, 2.584, 19.455], [0.111, 0.84, 24.908], [7.844, 9.592, 23.152], [3.914, 7.031, 14.1], [1.141, 6.085, 19.395], [6.686, 7.709, 16.059], [0.277, 3.731, 16.981], [4.792, 5.231, 17.329], [8.263, 1.527, 15.34], [9.021, 9.549, 19.326], [1.766, 2.608, 16.71], [7.602, 0.282, 14.267], [0.353, 1.318, 16.444], [5.617, 7.536, 14.082], [1.24, 0.836, 21.297], [2.341, 2.786, 15.12], [7.576, 9.076, 14.946], [3.778, 5.797, 15.322], [5.573, 1.839, 17.405], [5.177, 0.367, 16.516], [8.578, 0.319, 12.709], [2.653, 1.08, 17.456], [8.75, 6.121, 19.398], [7.336, 2.673, 20.091], [3.294, 9.503, 16.758], [4.612, 1.719, 18.964], [2.332, 7.888, 17.516], [8.218, 4.042, 17.869], [3.008, 8.446, 14.622], [9.579, 1.826, 18.978], [6.501, 9.627, 19.397], [7.59, 4.528, 19.451]]}, "structure_after_r2SCAN": {"cell_angstrom": [10.5, 10.5, 30.0], "elements": "Si O Si O O Si Si O Si O O O O Si O Si O O O O Si O Si O O Si Si Si O O O O Si O O Si O O O Si O O O Si O Si O O O O O O O Si Si O O O O O O O Si Si Si O Si O O Si O O Hf Hf Hf Hf Hf O O O Hf Hf O Hf Hf O O O O O O Hf O O O O O O Hf Hf O Hf O O O O O O Hf O O O Hf O Hf O Hf Hf O O O O O Hf O Hf O O O O O Hf Hf O Hf Hf O O O O O O O O W O W O Y O O W W O O O O O O W O O O O O Y O O O O O O W", "tags": "11110010100100000000010111100001010100101010001010110011000111111111001122212222211122112112121211111212111212122212112122121212122112212111212211111111111111111111111111111", "positions_angstrom": [[7.014, 4.755, 8.826], [5.349, 2.184, 11.474], [1.263, 0.82, 11.448], [1.011, 9.919, 12.256], [0.617, 8.298, 5.522], [5.634, 7.336, 8.203], [5.315, 3.76, 11.052], [6.863, 6.361, 8.652], [1.245, 8.506, 11.516], [8.092, 10.269, 7.598], [0.619, 5.64, 5.658], [5.018, 7.884, 9.607], [3.835, 1.949, 5.032], [0.667, 4.243, 6.488], [4.625, 6.351, 7.377], [8.202, 0.136, 6.004], [4.425, 3.103, 7.273], [7.179, 9.641, 5.192], [0.771, 4.534, 8.086], [8.822, 2.155, 8.233], [4.677, 1.736, 8.112], [5.678, 4.084, 9.488], [8.435, 2.931, 6.866], [2.949, 9.225, 8.887], [6.421, 4.608, 11.907], [2.651, 5.233, 11.36], [4.109, 1.261, 10.966], [1.352, 7.004, 6.118], [7.817, 1.752, 5.881], [5.42, 7.312, 5.03], [9.778, 3.491, 6.166], [0.646, 8.628, 10.002], [3.579, 0.453, 5.675], [8.19, 2.775, 11.959], [2.006, 3.444, 6.055], [3.89, 8.897, 10.164], [9.753, 10.49, 5.524], [1.272, 7.04, 7.752], [2.87, 8.359, 11.32], [5.799, 8.831, 5.597], [4.59, 10.216, 10.801], [2.869, 7.014, 5.57], [2.729, 1.409, 11.828], [7.788, 0.97, 8.647], [6.238, 1.427, 8.436], [0.658, 9.84, 6.02], [8.163, 4.448, 9.922], [2.009, 0.063, 5.465], [10.362, 6.076, 9.959], [0.725, 9.852, 7.629], [8.196, 0.705, 10.202], [3.238, 6.214, 12.514], [3.978, 0.544, 7.253], [3.627, 3.347, 5.878], [10.466, 5.86, 11.57], [1.335, 0.582, 9.84], [5.976, 8.555, 7.19], [4.214, 4.76, 5.279], [7.401, 4.099, 7.389], [1.165, 4.779, 11.84], [0.479, 7.273, 12.225], [3.83, 1.83, 9.471], [7.986, 4.313, 11.532], [1.087, 5.902, 8.91], [8.817, 1.347, 11.574], [3.771, 4.114, 11.281], [1.406, 9.69, 9.035], [9.067, 5.333, 12.183], [4.566, 9.791, 5.114], [4.319, 6.324, 5.774], [10.407, 1.662, 11.642], [2.431, 5.856, 9.856], [6.331, 4.006, 23.505], [8.918, 2.253, 24.603], [3.668, 9.255, 24.596], [4.661, 5.797, 20.884], [8.92, 9.252, 24.601], [7.772, 0.506, 25.029], [4.922, 5.754, 23.02], [2.2, 5.755, 23.216], [1.084, 4.006, 23.507], [4.947, 2.296, 20.853], [3.546, 7.521, 21.019], [2.002, 4.148, 19.65], [8.918, 5.752, 24.602], [4.962, 4.009, 24.98], [5.783, 0.365, 13.763], [0.735, 4.007, 21.36], [-0.288, 7.508, 24.969], [3.362, 5.724, 19.225], [6.422, 5.763, 16.052], [1.085, 7.506, 23.499], [0.798, 7.477, 21.335], [7.77, 4.006, 25.031], [0.923, 9.298, 19.468], [-0.289, 4.001, 24.977], [6.951, 1.152, 17.784], [8.801, 7.512, 21.207], [2.064, 7.512, 19.499], [2.18, 0.424, 19.686], [8.78, 3.837, 20.708], [6.334, 7.501, 23.501], [3.569, 0.562, 21.151], [2.197, 2.258, 23.219], [8.84, 0.485, 21.316], [3.548, 3.851, 20.934], [6.088, 4.247, 21.325], [-0.327, 2.248, 23.021], [10.051, 2.147, 20.866], [7.452, 5.752, 23.209], [6.064, 7.456, 21.324], [4.919, 2.264, 23.02], [6.335, 0.506, 23.501], [2.197, 9.256, 23.208], [7.494, 0.375, 19.818], [4.961, 0.507, 24.968], [7.4, 7.611, 19.728], [4.679, 9.286, 20.872], [7.771, 7.499, 25.029], [6.06, 0.435, 21.372], [7.447, 2.257, 23.214], [2.521, 7.509, 25.026], [6.005, 5.853, 19.236], [3.668, 2.257, 24.606], [4.908, 7.884, 16.766], [1.082, 0.505, 23.502], [7.514, 7.721, 17.523], [2.521, 0.504, 25.027], [5.417, 3.531, 18.826], [-0.33, 9.257, 23.016], [4.962, 7.506, 24.972], [10.016, 9.223, 20.933], [8.911, 2.069, 17.189], [2.521, 4.009, 25.036], [3.67, 5.756, 24.605], [9.907, 5.749, 20.924], [4.92, 9.251, 23.013], [3.406, 9.28, 19.163], [2.564, 3.584, 17.696], [5.047, 3.015, 16.335], [-0.323, 5.751, 23.022], [1.186, 2.26, 19.51], [-0.289, 0.501, 24.975], [7.444, 9.253, 23.219], [3.766, 6.915, 14.147], [0.773, 5.76, 19.442], [6.499, 7.509, 16.116], [-0.087, 3.434, 17.112], [4.458, 4.986, 17.402], [7.847, 1.377, 15.346], [8.654, 9.227, 19.41], [1.372, 2.297, 16.778], [7.381, 0.077, 14.254], [-0.08, 1.058, 16.439], [5.473, 7.389, 14.118], [0.858, 0.499, 21.349], [1.937, 2.489, 15.182], [7.451, 8.917, 15.029], [3.584, 5.667, 15.342], [5.223, 1.676, 17.472], [4.724, 0.284, 16.516], [8.441, 0.251, 12.733], [2.189, 0.75, 17.533], [8.377, 5.788, 19.496], [6.924, 2.334, 20.144], [3.007, 9.237, 16.862], [4.201, 1.444, 18.996], [2.11, 7.534, 17.547], [7.828, 3.748, 17.936], [2.841, 8.32, 14.652], [9.201, 1.502, 19.038], [6.126, 9.281, 19.459], [7.208, 4.209, 19.534]]}, "run_times": ["melt and quench of 2 cells with the learned potential PET-MAD, 64 runs (173 atoms): 2,105 to 6,368 s each on 4 vCPUs (AMD EPYC, Intel Xeon).", "r²SCAN relaxation, 128 runs (173 atoms): 142 to 796 s each on 16 vCPUs (AMD EPYC, Intel Xeon).", "HSE06 single point, 4 runs (173 atoms): 520 to 941 s each on 16 vCPUs (AMD EPYC, Intel Xeon)."]}